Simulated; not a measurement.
{"material": "Zr₃Au on Ge(111)", "family": "metallic compounds on silicon and germanium", "design": {"semiconductor": "Ge", "face": "(111)", "contact": "Zr3Au"}, "name": "Zr₃Au on Ge(111)", "semiconductor": "Ge", "semiconductor_face": "(111)", "contact": "Zr3Au", "contact_structure": "relaxed from COD 1510331", "contact_space_group": "Pm-3n", "spin": "none, so any magnetic order is left out", "terminating_element": null, "segregated_element": null, "method": "Periodic cells of alternating semiconductor and contact, each with two interfaces and its own orientation of the contact, which takes the strain. The learned potential PET-MAD chose each cell's endings and arrangement. Our DFT code then relaxed all but the semiconductor's middle in r²SCAN (PAW, 480 eV). A barrier joins r²SCAN's Fermi level to the bulk's HSE06 band edges through the electrostatic potential in that middle, with spin–orbit coupling in the valence edge. It and the interface energy are means of the cell's two interfaces. The interface energy is against the bulk semiconductor and the strained contact, whose strain energy is the learned potential's, at the chemical potentials given, which are in the middle of any range that is left free, and against the pure element for any added atoms. That with no reservoir has each cell at the potentials that favour it least, of those that the two crystals allow. A relaxation has settled once its forces are under 0.12 eV/Å and the next step promises under 0.03 eV, or once they are under 0.35 eV/Å and two steps have gained under 0.03 eV.", "check_against_measurements": {"summary": "This method failed its comparison with measurements on such contacts. Against published barriers of 12 compound contacts on Si and Ge, half of them sputtered nitrides and most with one reading, it was 0.30 eV off (root mean square). The difference between two contacts was 0.36 eV off, which is worse than the 0.26 eV of predicting none, and had the right sign in only 7 of 18 pairs that differ by 0.2 eV or more. Three of the nitrides, including the worst miss, had an amorphous layer at the interface, which the calculation lacks, but it fails without them too. SiGe and interface energies are unchecked. So these values are this method's, and aren't known to be a real contact's.", "properties": {}}, "known_limit": "In the comparison with measurements, six of the seven contacts on Ge whose electron barriers were calculated under 0.35 eV measure 0.49 to 0.60 eV. So a low calculated electron barrier on Ge, or a high one for holes, is probably not a real contact's.", "notes": ["every interface is clean and at 0 K; the search lets the outer 3 to 4 Å of each crystal mix, which for a reactive metal can take up most or all of the contact, as that may be only 11 Å thick", "the search is short and can miss the lowest arrangement, and the barriers have no image lowering or band bending", "the k-mesh is shifted to leave out the zone's centre, so states at a band's very edge aren't sampled; a negative barrier means that the Fermi level lies in the band, and its size is rough", "VASP supplied the band edges' small steps from the k-mesh to the true extrema, and the spin–orbit shift"], "caution": "Some of these results are doubtful; see the notes after them.", "electron_barrier_eV": 0.35, "hole_barrier_eV": 0.31, "hse06_band_gap_eV": 0.65, "interface_energy_J_per_m2": -1.09, "interface_energy_with_no_reservoir_J_per_m2": -0.94, "values_are": "means over the cells", "cells_without_a_result": 0, "barrier_standard_error_eV": 0.1, "barrier_standard_error_is": "from the 0.14 eV by which such a contact's cells usually scatter", "chemical_potentials_against_the_elements_eV": {"Ge": 0.0, "Zr": -0.26, "Au": -0.77}, "cells": [{"contact_face": "(111)", "contact_strains_percent": [3.0, 3.0], "area_angstrom2": 55.8, "formula": "Au8Ge60Zr28", "electron_barrier_eV": 0.36, "hole_barrier_eV": 0.29, "interface_energy_J_per_m2": -1.27, "depth_of_the_deepest_atom_whose_bonding_differs_from_the_bulks_angstrom": 4.1, "k_mesh": [4, 4, 1], "largest_force_eV_per_angstrom": 0.105, "relaxation_settled": true, "thickest_mixed_layer_angstrom": 4.2, "contact_atoms": 36, "contact_atoms_over_3.6_angstrom_from_the_semiconductors": 9, "structure_from_the_learned_potential": {"lattice_angstrom": [[8.027, 0.0, 0.0], [-4.013, 6.951, 0.0], [-2.087, -2.95, 37.162]], "species": ["Zr", "Zr", "Zr", "Au", "Ge", "Au", "Zr", "Ge", "Ge", "Zr", "Zr", "Zr", "Ge", "Ge", "Zr", "Zr", "Ge", "Ge", "Ge", "Ge", "Ge", "Ge", "Ge", "Ge", "Ge", "Ge", "Ge", "Ge", "Ge", "Ge", "Ge", "Ge", "Ge", "Ge", "Ge", "Ge", "Ge", "Ge", "Ge", "Ge", "Ge", "Ge", "Ge", "Ge", "Ge", "Ge", "Ge", "Ge", "Ge", "Ge", "Ge", "Ge", "Ge", "Ge", "Ge", "Ge", "Ge", "Ge", "Ge", "Ge", "Ge", "Ge", "Ge", "Ge", "Ge", "Ge", "Zr", "Zr", "Ge", "Zr", "Zr", "Ge", "Ge", "Zr", "Au", "Ge", "Zr", "Zr", "Ge", "Zr", "Au", "Zr", "Zr", "Au", "Zr", "Zr", "Zr", "Au", "Zr", "Zr", "Zr", "Au", "Zr", "Zr", "Zr", "Au"], "cartesian_positions_angstrom": [[-0.237, 1.06, -14.953], [-0.14, 4.562, -14.944], [2.657, 2.697, -14.717], [4.709, 4.8, -14.069], [-1.545, 6.807, -14.068], [2.116, 6.013, -13.742], [5.653, 2.19, -13.056], [0.321, 2.888, -12.81], [3.083, 1.467, -12.248], [0.604, 0.121, -11.827], [-0.372, 5.657, -11.784], [2.572, 4.122, -11.667], [6.023, -0.021, -11.194], [5.3, 4.368, -11.144], [-0.641, 2.5, -10.216], [4.221, 1.944, -9.909], [1.958, 3.439, -8.947], [-3.8, 7.007, -8.933], [-0.052, 6.551, -8.805], [5.796, 3.548, -8.341], [6.065, 0.977, -7.862], [2.124, 1.121, -7.812], [3.751, 4.798, -7.798], [-0.006, 4.421, -7.747], [2.007, 1.158, -5.325], [0.0, 4.634, -5.325], [6.02, 1.158, -5.325], [4.013, 4.634, -5.325], [4.013, 2.317, -4.506], [2.007, 5.793, -4.506], [0.0, 2.317, -4.506], [-2.007, 5.793, -4.506], [4.013, 2.317, -2.048], [2.007, 5.793, -2.048], [0.0, 2.317, -2.048], [-2.007, 5.793, -2.048], [-2.007, 3.476, -1.229], [-4.013, 6.951, -1.229], [2.007, 3.476, -1.229], [0.0, 6.951, -1.229], [6.02, 3.476, 1.229], [4.013, 6.951, 1.229], [2.007, 3.476, 1.229], [0.0, 6.951, 1.229], [0.0, 4.634, 2.048], [2.007, 1.158, 2.048], [4.013, 4.634, 2.048], [6.02, 1.158, 2.048], [0.0, 4.634, 4.506], [2.007, 1.158, 4.506], [4.013, 4.634, 4.506], [6.02, 1.158, 4.506], [2.007, 5.793, 5.325], [4.013, 2.317, 5.325], [-2.007, 5.793, 5.325], [0.0, 2.317, 5.325], [-1.997, 5.776, 7.734], [4.076, 2.286, 7.786], [1.877, 5.813, 7.827], [-0.042, 2.401, 7.846], [8.006, -0.024, 8.521], [2.08, 3.48, 8.657], [3.896, 0.01, 8.813], [-2.064, 3.559, 8.861], [5.561, 1.558, 10.608], [-3.04, 6.364, 10.738], [0.155, 2.085, 10.759], [2.262, 5.874, 10.89], [2.674, 3.149, 11.179], [3.329, 0.484, 11.562], [5.277, 3.891, 11.967], [0.022, 4.551, 12.067], [5.838, 1.052, 13.099], [-3.636, 6.757, 13.328], [2.642, 4.416, 13.63], [2.268, 1.72, 13.953], [-0.395, 2.778, 14.314], [-0.094, 6.082, 14.333], [5.396, 4.672, 14.788], [4.558, 2.165, 15.595], [2.542, 6.834, 15.509], [1.621, 3.718, 16.164], [1.696, 0.311, 16.199], [-1.167, 4.424, 16.913], [0.573, 6.786, 17.633], [-0.456, 1.52, 17.573], [3.743, 5.0, 17.38], [2.679, 2.08, 18.345], [5.624, 2.684, 19.048], [0.644, 4.474, 19.197], [-2.471, 6.181, 19.216], [2.639, 6.776, 19.938], [0.686, 2.152, 20.691], [3.656, 3.831, 20.517], [3.578, 0.367, 20.782], [-1.312, 4.538, 21.367]]}, "structure_relaxed_in_r2scan": {"lattice_angstrom": [[8.027, 0.0, 0.0], [-4.013, 6.951, 0.0], [-2.601, -3.015, 37.188]], "species": ["Zr", "Zr", "Zr", "Au", "Ge", "Au", "Zr", "Ge", "Ge", "Zr", "Zr", "Zr", "Ge", "Ge", "Zr", "Zr", "Ge", "Ge", "Ge", "Ge", "Ge", "Ge", "Ge", "Ge", "Ge", "Ge", "Ge", "Ge", "Ge", "Ge", "Ge", "Ge", "Ge", "Ge", "Ge", "Ge", "Ge", "Ge", "Ge", "Ge", "Ge", "Ge", "Ge", "Ge", "Ge", "Ge", "Ge", "Ge", "Ge", "Ge", "Ge", "Ge", "Ge", "Ge", "Ge", "Ge", "Ge", "Ge", "Ge", "Ge", "Ge", "Ge", "Ge", "Ge", "Ge", "Ge", "Zr", "Zr", "Ge", "Zr", "Zr", "Ge", "Ge", "Zr", "Au", "Ge", "Zr", "Zr", "Ge", "Zr", "Au", "Zr", "Zr", "Au", "Zr", "Zr", "Zr", "Au", "Zr", "Zr", "Zr", "Au", "Zr", "Zr", "Zr", "Au"], "cartesian_positions_angstrom": [[-0.172, 1.158, -14.924], [-0.117, 4.623, -14.848], [2.74, 2.798, -14.724], [4.83, 4.899, -14.091], [-1.389, 6.953, -14.042], [2.178, 6.061, -13.746], [5.681, 2.235, -13.091], [0.402, 2.92, -12.756], [2.994, 1.573, -12.159], [0.598, 0.062, -11.824], [-0.309, 5.694, -11.705], [2.696, 4.254, -11.676], [6.046, 0.091, -11.154], [5.424, 4.379, -11.074], [-0.572, 2.532, -10.181], [4.296, 2.079, -9.908], [1.975, 3.48, -8.993], [-3.835, 6.958, -9.009], [-0.181, 6.622, -8.85], [5.846, 3.482, -8.176], [6.011, 0.925, -7.86], [2.035, 1.14, -7.819], [3.793, 4.782, -7.793], [0.016, 4.496, -7.745], [2.007, 1.158, -5.325], [0.0, 4.634, -5.325], [6.02, 1.158, -5.325], [4.013, 4.634, -5.325], [4.013, 2.317, -4.506], [2.007, 5.793, -4.506], [0.0, 2.317, -4.506], [-2.007, 5.793, -4.506], [4.013, 2.317, -2.048], [2.007, 5.793, -2.048], [0.0, 2.317, -2.048], [-2.007, 5.793, -2.048], [-2.007, 3.476, -1.229], [-4.013, 6.951, -1.229], [2.007, 3.476, -1.229], [0.0, 6.951, -1.229], [6.02, 3.476, 1.229], [4.013, 6.951, 1.229], [2.007, 3.476, 1.229], [0.0, 6.951, 1.229], [0.0, 4.634, 2.048], [2.007, 1.158, 2.048], [4.013, 4.634, 2.048], [6.02, 1.158, 2.048], [0.0, 4.634, 4.506], [2.007, 1.158, 4.506], [4.013, 4.634, 4.506], [6.02, 1.158, 4.506], [2.007, 5.793, 5.325], [4.013, 2.317, 5.325], [-2.007, 5.793, 5.325], [0.0, 2.317, 5.325], [-1.86, 5.749, 7.746], [4.182, 2.293, 7.805], [1.953, 5.826, 7.769], [-0.08, 2.419, 7.82], [8.118, -0.003, 8.472], [2.084, 3.445, 8.528], [3.993, 0.039, 8.837], [-2.036, 3.595, 8.988], [6.055, 1.302, 11.509], [-3.042, 6.453, 10.764], [0.41, 2.246, 10.788], [2.28, 5.671, 10.598], [2.956, 3.069, 10.993], [3.388, 0.4, 11.548], [5.362, 3.992, 11.874], [0.069, 4.708, 12.149], [5.072, 1.146, 13.703], [-4.089, 6.808, 13.234], [2.423, 4.335, 13.379], [1.821, 1.723, 13.889], [-0.853, 2.78, 14.257], [-0.736, 6.109, 14.425], [4.859, 4.688, 14.767], [4.051, 2.295, 15.937], [2.185, 6.844, 15.617], [1.19, 3.906, 16.003], [1.195, 0.453, 16.213], [-1.679, 4.458, 16.969], [0.183, 6.811, 17.678], [-0.839, 1.626, 17.668], [3.231, 5.069, 17.567], [2.21, 2.145, 18.411], [5.202, 2.706, 19.151], [0.224, 4.472, 19.172], [-2.835, 6.24, 19.259], [2.22, 6.821, 19.967], [0.258, 2.184, 20.798], [3.216, 3.92, 20.579], [3.19, 0.416, 20.766], [-1.776, 4.541, 21.382]]}}, {"contact_face": "(111)", "contact_strains_percent": [3.0, 3.0], "area_angstrom2": 55.8, "formula": "Au8Ge61Zr28", "electron_barrier_eV": 0.33, "hole_barrier_eV": 0.32, "interface_energy_J_per_m2": -0.91, "rough_electron_barriers_at_the_semiconductors_upper_and_lower_faces_from_the_field_in_its_middle_eV": [0.26, 0.4], "depth_of_the_deepest_atom_whose_bonding_differs_from_the_bulks_angstrom": 4.1, "k_mesh": [4, 4, 1], "largest_force_eV_per_angstrom": 0.039, "relaxation_settled": true, "thickest_mixed_layer_angstrom": 5.1, "contact_atoms": 36, "contact_atoms_over_3.6_angstrom_from_the_semiconductors": 12, "structure_from_the_learned_potential": {"lattice_angstrom": [[8.027, 0.0, 0.0], [-4.013, 6.951, 0.0], [1.382, -0.864, 38.049]], "species": ["Zr", "Zr", "Zr", "Au", "Ge", "Ge", "Zr", "Ge", "Zr", "Ge", "Au", "Zr", "Ge", "Ge", "Ge", "Ge", "Zr", "Zr", "Zr", "Zr", "Ge", "Ge", "Ge", "Ge", "Ge", "Ge", "Ge", "Ge", "Ge", "Ge", "Ge", "Ge", "Ge", "Ge", "Ge", "Ge", "Ge", "Ge", "Ge", "Ge", "Ge", "Ge", "Ge", "Ge", "Ge", "Ge", "Ge", "Ge", "Ge", "Ge", "Ge", "Ge", "Ge", "Ge", "Ge", "Ge", "Ge", "Ge", "Ge", "Ge", "Ge", "Ge", "Ge", "Ge", "Ge", "Ge", "Ge", "Ge", "Zr", "Zr", "Ge", "Ge", "Ge", "Zr", "Ge", "Ge", "Au", "Zr", "Zr", "Zr", "Au", "Zr", "Zr", "Zr", "Au", "Zr", "Zr", "Zr", "Au", "Zr", "Zr", "Zr", "Au", "Zr", "Zr", "Zr", "Au"], "cartesian_positions_angstrom": [[0.018, 6.55, -16.613], [1.205, 1.555, -16.558], [4.508, 3.072, -16.5], [3.14, 5.948, -16.126], [-2.424, 5.68, -15.552], [-0.994, 3.186, -15.042], [1.635, 4.047, -14.685], [3.364, 1.612, -14.516], [5.96, 0.687, -14.206], [0.683, 1.308, -13.949], [-0.502, 5.692, -13.735], [4.534, 4.026, -13.423], [2.066, 2.8, -12.072], [2.172, 5.681, -12.197], [-2.026, 5.875, -11.633], [6.038, 2.582, -11.468], [4.007, 0.778, -11.632], [0.005, 0.774, -11.421], [0.08, 4.355, -10.687], [4.016, 4.408, -10.42], [1.957, 3.44, -8.694], [4.039, 0.084, -8.869], [6.06, 3.416, -8.694], [4.0, 6.962, -8.73], [2.018, 1.115, -7.816], [-0.007, 4.752, -7.795], [6.016, 1.111, -7.784], [3.995, 4.678, -7.724], [2.007, 1.158, -5.325], [0.0, 4.634, -5.325], [6.02, 1.158, -5.325], [4.013, 4.634, -5.325], [4.013, 2.317, -4.506], [2.007, 5.793, -4.506], [0.0, 2.317, -4.506], [-2.007, 5.793, -4.506], [4.013, 2.317, -2.048], [2.007, 5.793, -2.048], [0.0, 2.317, -2.048], [-2.007, 5.793, -2.048], [-2.007, 3.476, -1.229], [-4.013, 6.951, -1.229], [2.007, 3.476, -1.229], [0.0, 6.951, -1.229], [6.02, 3.476, 1.229], [4.013, 6.951, 1.229], [2.007, 3.476, 1.229], [0.0, 6.951, 1.229], [0.0, 4.634, 2.048], [2.007, 1.158, 2.048], [4.013, 4.634, 2.048], [6.02, 1.158, 2.048], [0.0, 4.634, 4.506], [2.007, 1.158, 4.506], [4.013, 4.634, 4.506], [6.02, 1.158, 4.506], [2.007, 5.793, 5.325], [4.013, 2.317, 5.325], [-2.007, 5.793, 5.325], [0.0, 2.317, 5.325], [1.985, 5.796, 7.741], [-0.059, 2.33, 7.763], [-1.928, 5.801, 7.794], [3.896, 2.331, 7.839], [4.0, 6.879, 8.668], [4.125, 0.043, 8.772], [1.904, 3.561, 8.775], [5.916, 3.436, 8.738], [-1.676, 5.51, 10.604], [-0.189, 2.441, 10.579], [2.267, 1.412, 10.966], [1.236, 4.761, 11.204], [3.39, 6.334, 11.12], [4.829, 0.558, 11.509], [5.78, 2.987, 12.406], [2.597, 0.089, 13.068], [4.66, 5.232, 13.132], [2.717, 2.92, 13.199], [-0.199, 4.565, 13.516], [-0.301, 1.144, 13.462], [4.746, 0.531, 14.566], [2.602, 5.195, 15.15], [5.651, 3.456, 15.255], [1.53, -0.062, 15.495], [0.672, 2.86, 15.842], [3.61, 2.31, 16.697], [-0.301, 5.751, 16.761], [6.658, 0.548, 16.745], [4.609, 5.122, 17.571], [1.707, 1.135, 18.376], [-1.328, 2.789, 18.33], [1.675, 4.592, 18.296], [4.676, 0.549, 19.176], [3.662, 6.87, 19.923], [3.659, 3.379, 19.858], [-1.429, 5.182, 19.742], [0.708, 2.86, 20.474]]}, "structure_relaxed_in_r2scan": {"lattice_angstrom": [[8.027, 0.0, 0.0], [-4.013, 6.951, 0.0], [1.352, -0.796, 38.048]], "species": ["Zr", "Zr", "Zr", "Au", "Ge", "Ge", "Zr", "Ge", "Zr", "Ge", "Au", "Zr", "Ge", "Ge", "Ge", "Ge", "Zr", "Zr", "Zr", "Zr", "Ge", "Ge", "Ge", "Ge", "Ge", "Ge", "Ge", "Ge", "Ge", "Ge", "Ge", "Ge", "Ge", "Ge", "Ge", "Ge", "Ge", "Ge", "Ge", "Ge", "Ge", "Ge", "Ge", "Ge", "Ge", "Ge", "Ge", "Ge", "Ge", "Ge", "Ge", "Ge", "Ge", "Ge", "Ge", "Ge", "Ge", "Ge", "Ge", "Ge", "Ge", "Ge", "Ge", "Ge", "Ge", "Ge", "Ge", "Ge", "Zr", "Zr", "Ge", "Ge", "Ge", "Zr", "Ge", "Ge", "Au", "Zr", "Zr", "Zr", "Au", "Zr", "Zr", "Zr", "Au", "Zr", "Zr", "Zr", "Au", "Zr", "Zr", "Zr", "Au", "Zr", "Zr", "Zr", "Au"], "cartesian_positions_angstrom": [[0.007, 6.488, -16.59], [1.26, 1.537, -16.586], [4.555, 3.023, -16.542], [3.167, 5.887, -16.165], [-2.446, 5.682, -15.49], [-0.994, 3.199, -15.041], [1.657, 4.03, -14.671], [3.393, 1.637, -14.55], [5.959, 0.624, -14.308], [0.661, 1.315, -13.986], [-0.505, 5.644, -13.71], [4.604, 3.952, -13.371], [2.056, 2.759, -12.028], [2.188, 5.719, -12.247], [-2.028, 5.945, -11.579], [5.978, 2.598, -11.167], [4.071, 0.77, -11.656], [-0.047, 0.788, -11.426], [0.062, 4.433, -10.713], [3.972, 4.464, -10.429], [1.954, 3.446, -8.691], [4.051, 0.062, -8.9], [6.032, 3.41, -8.651], [4.015, 6.985, -8.731], [2.039, 1.114, -7.83], [-0.002, 4.724, -7.794], [6.011, 1.085, -7.771], [3.956, 4.693, -7.729], [2.007, 1.158, -5.325], [0.0, 4.634, -5.325], [6.02, 1.158, -5.325], [4.013, 4.634, -5.325], [4.013, 2.317, -4.506], [2.007, 5.793, -4.506], [0.0, 2.317, -4.506], [-2.007, 5.793, -4.506], [4.013, 2.317, -2.048], [2.007, 5.793, -2.048], [0.0, 2.317, -2.048], [-2.007, 5.793, -2.048], [-2.007, 3.476, -1.229], [-4.013, 6.951, -1.229], [2.007, 3.476, -1.229], [0.0, 6.951, -1.229], [6.02, 3.476, 1.229], [4.013, 6.951, 1.229], [2.007, 3.476, 1.229], [0.0, 6.951, 1.229], [0.0, 4.634, 2.048], [2.007, 1.158, 2.048], [4.013, 4.634, 2.048], [6.02, 1.158, 2.048], [0.0, 4.634, 4.506], [2.007, 1.158, 4.506], [4.013, 4.634, 4.506], [6.02, 1.158, 4.506], [2.007, 5.793, 5.325], [4.013, 2.317, 5.325], [-2.007, 5.793, 5.325], [0.0, 2.317, 5.325], [2.011, 5.76, 7.738], [-0.057, 2.313, 7.76], [-1.898, 5.818, 7.786], [3.93, 2.345, 7.853], [4.019, 6.872, 8.689], [4.167, 0.035, 8.794], [1.89, 3.526, 8.782], [5.959, 3.464, 8.708], [-1.64, 5.492, 10.631], [-0.156, 2.477, 10.618], [2.296, 1.415, 10.921], [1.249, 4.788, 11.212], [3.38, 6.398, 11.129], [4.798, 0.593, 11.498], [5.762, 3.002, 12.388], [2.609, 0.084, 13.07], [4.612, 5.24, 13.111], [2.732, 2.891, 13.185], [-0.22, 4.499, 13.506], [-0.368, 1.115, 13.528], [4.734, 0.512, 14.582], [2.572, 5.161, 15.115], [5.612, 3.467, 15.245], [1.502, -0.035, 15.467], [0.64, 2.878, 15.892], [3.59, 2.324, 16.686], [-0.343, 5.751, 16.749], [6.629, 0.522, 16.769], [4.587, 5.128, 17.564], [1.664, 1.153, 18.353], [-1.357, 2.821, 18.29], [1.65, 4.619, 18.296], [4.64, 0.56, 19.139], [3.598, 6.871, 19.888], [3.65, 3.396, 19.85], [-1.433, 5.214, 19.747], [0.708, 2.88, 20.453]]}}], "notes_on_the_results": {"notes": ["at electron barriers under 0.28 eV the Fermi level is inside r²SCAN's own conduction band, whose electrons may hold the barrier up", "in all of its cells the two crystals have mixed, so the interface isn't abrupt: the barrier there is that of the mixed layer found, and not of the contact's own crystal and face, and the interface energy includes the heat of that reaction, as far as this thin cell and short search let it go", "the search could add or remove atoms at the chemical potentials given, as if from a reservoir, and the interface energy includes what that gained; had the two crystals been their only source, with pure elements left over, the same cells would give −0.94 J/m², or less if those elements reacted in turn"]}, "run_times": ["structure search with the learned potential PET-MAD, 2 runs (96 to 97 atoms): 575 to 662 s each on 16 vCPUs (AMD EPYC).", "r²SCAN relaxation in our DFT code, 2 runs (96 to 97 atoms): 131 to 235 s each on 16 vCPUs (AMD EPYC).", "r²SCAN single point in our DFT code (96 atoms): 332 s on 16 vCPUs (AMD EPYC).", "r²SCAN single point in our DFT code (97 atoms): 199 s on 16 vCPUs (AMD EPYC)."]}